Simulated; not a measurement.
{"formula": "Rb2AgBr2Cl2", "space_group": "Pmm2", "property": "electric field gradients and quadrupole couplings", "method": {"name": "r²SCAN+rVV10", "program": "dft", "known_error": "In our tests on 74 crystals, none a known magnet or with a U, 83 quadrupole couplings lay typically 10% from the measured ones, but small ones can be far off, and in four salts with nearly degenerate d orbitals Fe's Mössbauer splittings were mostly 1.6 to 3 times too large."}, "notes": ["The gradients are for atoms at rest. Vzz is the tensor's principal value of largest size. A coupling is the size of eQVzz/h, for the isotope's tabulated quadrupole moment Q (Stone, IAEA, INDC(NDS)-0833, 2021). A site's number counts its element's sites in the structure's order.", "The gradients are those of the magnetic state, whose order, uneven filling of the orbitals or slight distortion can give a site a gradient or an asymmetry that the structure's symmetry forbids. Where it makes a site's atoms differ, the largest is given. An NQR line leaves out the hyperfine field of that order, which would split it.", "The remaining notes are on the crystal's structure and ground state.", "Without a U, the gap in r²SCAN+rVV10 of a compound with moments on an open d shell can be several times too narrow.", "r²SCAN+rVV10 can choose the wrong magnetic order, or give one to a crystal that really has none."], "structure": {"cell": {"a": 4.252, "b": 7.535, "c": 7.539}, "sites": [["Rb", "1a", 0, 0, 0], ["Rb", "1b", 0, 0.5, 0.4571], ["Ag", "1c", 0.5, 0, 0.4834], ["Br", "2h", 0.5, 0.2415, 0.7228], ["Cl", "2h", 0.5, 0.2301, 0.2513]], "relaxed_in": "r²SCAN+rVV10", "starting_structure": "a calculated one from the Open Quantum Materials Database"}, "values": {"sites": {"Rb1": {"Vzz_1e21_V_per_m2": -0.51, "asymmetry": 0.7, "isotope": "87Rb", "quadrupole_coupling_size_MHz": 1.65, "highest_NQR_line_MHz": 0.888}, "Rb2": {"Vzz_1e21_V_per_m2": 0.64, "asymmetry": 0.56, "isotope": "87Rb", "quadrupole_coupling_size_MHz": 2.05, "highest_NQR_line_MHz": 1.08}, "Ag": {"Vzz_1e21_V_per_m2": 6.47, "asymmetry": 0.02}, "Br": {"Vzz_1e21_V_per_m2": 35.0, "asymmetry": 0.09, "isotope": "79Br", "quadrupole_coupling_size_MHz": 261, "highest_NQR_line_MHz": 131}, "Cl": {"Vzz_1e21_V_per_m2": 13.3, "asymmetry": 0.17, "Vzz_axis": "towards a neighbouring Ag", "isotope": "35Cl", "quadrupole_coupling_size_MHz": 26.3, "highest_NQR_line_MHz": 13.2}}}, "ground_state": {"method": "r²SCAN+rVV10", "program": "dft", "energy_above_hull_meV_per_atom": 50, "magnetic_order": "antiferromagnetic"}, "notes_on_the_results": {"notes": ["By Löwdin's projections, Cl's p orbital along the axis of Vzz holds 1.74 electrons, and the two across it 1.95 each on average. These counts move charge from anions to cations, so they compare only between sites with like neighbours, and to about 0.03 electron. In our tests such counts followed large changes of a gradient, but not always those of about 10%."]}, "run_times": {"this_property": ["r²SCAN+rVV10 single point with electric field gradients (14 atoms, 96 k-points, spin-polarised): 27 s on 16 vCPUs (Intel Xeon).", "r²SCAN+rVV10 single point (14 atoms, 96 k-points, spin-polarised): 43 s on 16 vCPUs (Intel Xeon).", "Together these used 19 vCPU-minutes."]}}